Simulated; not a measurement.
{"formula": "CuScOS", "space_group": "P4/nmm", "property": "relaxed structure and formation energy", "method": {"name": "r²SCAN", "program": "dft", "known_error": "On compounds other than oxides and halides in our tests, it missed measured formation enthalpies by 0.06 eV per atom and volumes by 1.6% on average. Its competing phases and elements may have used any of our builds. Put on one zero, their energies agreed within 0.13 meV per atom in nine of ten, but about one magnetic run in fifty ended in another state."}, "notes": ["A learned potential took the relaxation's first steps, and DFT finished it. No distortion of lower symmetry was looked for, except any that an order of spins or orbitals brings, so the crystal may be unstable against one.", "The hull is built from a list of measured and predicted phases of these elements, in the same method. Most of those were relaxed by a learned potential and then loosely by DFT, which in a few left the potential's cell as it was.", "In our tests the cohesive energies of 22 transition metals missed by 0.4 eV per atom on average, and a compound carries its elements' errors in proportion.", "Our list of phases has no other structure of this formula, so none was compared.", "r²SCAN puts Cu's and Ag's filled d levels too high, so such a compound's gap is typically 0.6 to 1.1 eV too narrow, and can close."], "structure": {"origin_choice": 2, "cell": {"a": 3.625, "c": 8.269}, "sites": [["Cu", "2a", 0.75, 0.25, 0], ["Sc", "2c", 0.25, 0.25, 0.3764], ["O", "2b", 0.75, 0.25, 0.5], ["S", "2c", 0.25, 0.25, 0.8123]], "relaxed_in": "r²SCAN", "before_relaxation": {"source": "a calculated one from the Open Quantum Materials Database", "space_group": "P4/nmm", "origin_choice": 2, "cell": {"a": 3.649, "c": 8.181}, "sites": [["Cu", "2a", 0.75, 0.25, 0], ["Sc", "2c", 0.25, 0.25, 0.3748], ["O", "2b", 0.75, 0.25, 0.5], ["S", "2c", 0.25, 0.25, 0.8117]]}}, "values": {"formation_energy_eV_per_atom": -2.087, "energy_above_hull_meV_per_atom": 82, "cohesive_energy_eV_per_atom": 5.52, "band_gap_eV": 1.83, "gap_is_direct": false, "least_direct_gap_eV": 1.88, "density_g_per_cm3": 4.79, "volume_Å3_per_atom": 13.58, "magnetic_order": "none", "dimensions_of_bonding": 3, "is_polar": false, "nearest_neighbours_Å": {"Sc–O": 2.08, "Cu–S": 2.39}, "neighbours": {"Cu": "4 S at 2.39 Å and 4 Cu at 2.56 Å [CuS₄ tetrahedron, angles 99 to 115°]", "Sc": "4 O at 2.08 Å and 4 S at 3.00 Å [1 more S at 3.60 Å]", "O": "4 Sc at 2.08 Å", "S": "4 Cu at 2.39 Å and 4 Sc at 3.00 Å"}, "shortest_distances_of_other_pairs_Å": {"Sc–Sc": 3.28, "Cu–Sc": 3.6}, "lowest_mixture_of_other_formulas": [{"formula": "Sc2O2S", "space_group": "P6_3/mmc", "share_of_atoms": 0.625, "formation_energy_eV_per_atom": -3.338, "structure_is_from": "the Materials Project"}, {"formula": "Cu3S2", "space_group": "P-42_1m", "share_of_atoms": 0.312, "formation_energy_eV_per_atom": -0.267, "structure_is_by_analogy": true}, {"formula": "Cu", "share_of_atoms": 0.062}], "energy_above_that_mixture_meV_per_atom": 82}, "notes_on_the_results": {"notes": ["Through its 4 S, Cu shares edges with 4 Cu and 4 Sc, and corners with 4 Cu (Cu–S–Cu 99°) and 8 Sc. Through its 4 O and 4 S, Sc shares faces with 4 Sc, edges with 4 Cu and 4 Sc, and corners with 8 Cu and 4 Sc.", "The formation energy is relative to fcc Cu, hcp Sc (ferromagnetic in r²SCAN, unlike the real metal; the moments lower that metal by about 40 meV per Sc atom), O₂ molecules and orthorhombic S₈.", "No moments survive from a start with parallel spins.", "The band gap is indirect, from Γ to a point near k = (0.38, 0.38, 0.11). The least direct gap lies at Γ. Here k is in the reciprocal axes of the conventional cell."]}, "run_times": {"relaxation_and_ground_state": ["The learned potential PET-MAD, first guess at the structure, which DFT may not use (8 atoms): 9 s on 4 vCPUs (AMD EPYC).", "r²SCAN single point, 2 runs (8 atoms): 7 s (100 k-points, spin-polarised) and 14 s (384 k-points) on 4 vCPUs (Intel Xeon).", "r²SCAN relaxation (8 atoms, 100 k-points, 6 steps): 10 s on 4 vCPUs (Intel Xeon).", "r²SCAN single point with band energies, 4 runs (8 atoms, 100 k-points): from 7 s (bands at 19 k-points) to 17 s (bands at 79 k-points) on 4 vCPUs (Intel Xeon), summing to 44 s.", "Together these used 5.6 vCPU-minutes."]}}